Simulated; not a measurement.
{"formula": "KNa2HgF6", "space_group": "R3", "property": "band gap", "method": {"name": "HSE06, without phonons or spin–orbit coupling", "program": "The DFT code, with its own PAW data", "known_error": "We have no test on such magnets, and in our tests on 44 magnetic insulators of 3d metals HSE06 missed the measured gap by 0.7 eV on average."}, "notes": ["HSE06 with spin–orbit coupling isn't set up here for magnets.", "Spin–orbit coupling, which is left out, may change this gap.", "The remaining notes are on the crystal's structure and ground state.", "Without a U, r²SCAN can turn an insulating oxide or halide with moments into a metal.", "r²SCAN can give a metal moments that are too large, or that the real one lacks, and can choose the wrong order."], "caution": "The crystal's structure or ground state is in some doubt; see the notes after the results.", "structure": {"cell": {"a": 5.88, "c": 15.746}, "sites": [["K", "3a", 0, 0, 0], ["Na", "3a", 0, 0, 0.2106], ["Na", "3a", 0, 0, 0.7248], ["Hg", "3a", 0, 0, 0.5215], ["F", "9b", 0.0042, 0.3468, 0.7907], ["F", "9b", 0.0925, 0.729, 0.2819]], "relaxed_in": "r²SCAN", "starting_structure": "a calculated one from the Alexandria database"}, "values": {"band_gap_eV": 0.77, "gap_type": null, "least_direct_gap_eV": null, "band_gap_with_spin_orbit_eV": null, "sizes_of_the_largest_moments_within_atomic_spheres_μB": {"Hg": 0.32, "F": 0.14}}, "ground_state": {"method": "r²SCAN", "program": "dft", "energy_above_hull_meV_per_atom": 65, "band_gap_eV": 0.0, "band_gap_with_spin_orbit_eV": 0.0, "magnetic_order": "ferromagnetic", "kind_of_order_is_decided_in_this_method": false}, "notes_on_the_results": {"notes": ["By itself the majority spin has a gap of 5.93 eV, and the minority spin one of 0.77.", "The band edges were sought over the whole zone, but the least direct gap wasn't.", "HSE06's state is the lowest that the DFT code found in a search among other orbitals, spin states and valences, in the ground state's cell and magnetic order.", "It lies 18 meV per atom below the state that HSE06 reaches without a search, which has no gap.", "Its orbitals appear to be complex ones, which carry currents even without spin–orbit coupling, since the DFT code gave up the symmetry between k and −k for them.", "Exact exchange can favour those in a structure that is held symmetric, whereas a distortion might favour real orbitals, with another gap.", "The search can miss a lower state, and doesn't try orders of the charges or orbitals that need a larger cell.", "The gap is from a k-mesh of 100 points, and changes by under 1% on one of 294.", "The structure was relaxed as a metal's, since r²SCAN leaves it no gap.", "The remaining notes are on the crystal's structure and ground state.", "The magnetic order is undecided, since the lowest states are too close to rank with confidence.", "The Hg ions lie on a symmetry axis and, by a rough count from the net moment, may have their d level partly filled. Uniform strains that split it led to no clearly lower state, but no run started from a Jahn–Teller distortion that alternates from ion to ion. So r²SCAN could have missed a gap that needs such a distortion, or an order of the orbitals or charges."]}, "run_times": {"this_property": ["HSE06 single point (10 atoms, 100 k-points, spin-polarised): 71 s on 16 vCPUs (Intel Xeon).", "HSE06 search for a lower state of the electrons (10 atoms, 100 k-points, spin-polarised): 26 min on 16 vCPUs (Intel Xeon).", "HSE06 single point with a search for the band edges (10 atoms, 100 k-points, spin-polarised): 6.5 min on 16 vCPUs (Intel Xeon).", "HSE06 single point with a search for the band edges, on a denser k-mesh (10 atoms, 294 k-points, spin-polarised): 14 min on 16 vCPUs (Intel Xeon).", "Together these used 13 vCPU-hours."]}}